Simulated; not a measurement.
{"formula": "Ti6C3N2", "space_group": "C2/m", "property": "surface energy and work function", "of": {"face": "(1 0 -1)", "termination": "Ti, with Ti4C3N2 at 0.12 Å beneath it as cut"}, "method": {"name": "r²SCAN on a slab", "program": "dft", "known_error": "In our r²SCAN tests, work functions were 0.2 eV too low on average and up to 0.7 (37 faces of 16 crystals), and five elements' mean surface energies within 21% of measurement; compounds' are untested."}, "notes": ["The surface stress is rough: in our test on one face of a metal, it went from 0.8 to 1.9 N/m with the mesh and the thickness.", "The cut breaks 43.5 Ti–Ti (2.94 to 3.23 Å), 10.9 Ti–C (2.03 to 2.19 Å) and 7.3 Ti–N (2.11 Å) bonds per nm², for the two new faces together.", "The slab is bare and stoichiometric. A learned potential (PET-OMat) chose its cut and starting positions, from which r²SCAN relaxed it. A reconstruction may have been missed, and no other thickness was tried."], "structure": {"cell": {"a": 5.277, "b": 9.104, "c": 5.239, "beta": 109.65}, "sites": [["Ti", "4i", 0.2359, 0, 0.7644], ["Ti", "8j", 0.2379, 0.1766, 0.2466], ["C", "2a", 0, 0, 0], ["C", "4g", 0, 0.3344, 0], ["N", "4h", 0, 0.1669, 0.5]], "relaxed_in": "r²SCAN", "starting_structure": "a guess, made by putting other elements into another crystal's structure, and relaxing or resizing it with learned potentials", "slab": {"atoms": 55, "thickness_A": 10.7, "surface_cell": {"a": 6.06, "b": 9.1, "gamma": 90.0}}}, "values": {"surface_energy_J_per_m2": 1.94, "work_function_eV": 3.48, "tensile_surface_stress_averaged_over_directions_N_per_m": 3.6, "outer_atoms_move_out_from_slab_middle_A": {"Ti": -0.15}}, "ground_state": {"method": "r²SCAN", "program": "dft", "energy_above_hull_meV_per_atom": 0, "magnetic_order": "none"}, "run_times": {"this_property": ["The learned potential PET-OMat, first guess at the structure, which DFT may not use (11 atoms): 7 s on 4 vCPUs (Intel Xeon).", "The learned potential PET-OMat, screening and relaxations of candidate slabs, 3 runs (at most 112 atoms): from 51 s (1 face) to 5.3 min (17 faces) on 16 vCPUs, summing to 7.0 min.", "r²SCAN relaxation in a fixed cell, 4 runs (cell with vacuum): from 33 s (55 atoms, 30 k-points, 5 steps) to 80 s (55 atoms, 24 k-points, 5 steps) on 16 vCPUs, summing to 3.3 min.", "r²SCAN single point, 7 runs: from 9 s (11 atoms, 1,694 k-points) to 2.2 min (33 atoms, 121 k-points, cell with vacuum) on 16 vCPUs, summing to 6.3 min.", "Together these used 4.5 vCPU-hours.", "These runs were for 4 cuts of its faces together."]}}